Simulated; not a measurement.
{"formula": "Mg2Pd4Pt2B", "space_group": "I4/mmm", "property": "relaxed structure and formation energy", "method": {"name": "r²SCAN", "program": "our DFT code", "known_error": "On alloys and other crystals with few anions or none in our tests, it missed measured formation enthalpies by 0.05 eV per atom and volumes by 1.5% on average. Its competing phases and elements may have used any of our builds. Put on one zero, their energies agreed within 0.13 meV per atom in nine of ten, but about one magnetic run in fifty ended in another state."}, "notes": ["A learned potential took the relaxation's first steps, and DFT finished it. No distortion of lower symmetry was looked for, except any that an order of spins or orbitals brings, so the crystal may be unstable against one.", "The values with spin–orbit coupling rest on a further run, with no atom moved. All the others leave it out. In our tests on six compounds, our DFT code and VASP differed by 0.01 eV per atom on average in the coupling's effect on the formation energy.", "The hull is built from a list of measured and predicted phases of these elements, in the same method. Most of those were relaxed by a learned potential and then loosely by DFT, which in a few left the potential's cell as it was.", "In our tests the cohesive energies of 22 transition metals missed by 0.4 eV per atom on average, and a compound carries its elements' errors in proportion.", "The states at the Fermi level are averaged over about 0.1 eV.", "Our list of phases has no other structure of this formula, so none was compared."], "values": {"formation_energy_eV_per_atom": -0.651, "energy_above_hull_meV_per_atom": 0, "cohesive_energy_eV_per_atom": 4.8, "band_gap_eV": 0.0, "states_at_fermi_level_per_eV_per_atom": 0.36, "unenhanced_sommerfeld_coefficient_mJ_per_K2_per_mol_of_atoms": 0.84, "density_g_per_cm3": 11.09, "volume_Å3_per_atom": 14.57, "magnetic_order": "none", "formation_energy_with_spin_orbit_eV_per_atom": -0.635, "band_gap_with_spin_orbit_eV": 0.0, "states_at_fermi_level_with_spin_orbit_per_eV_per_atom": 0.35, "dimensions_of_bonding": 3, "is_polar": false, "nearest_neighbours_Å": {"Pt–B": 2.05, "Pd–B": 2.08, "Mg–Pd": 2.84}, "neighbours": {"Mg": "8 Pd at 2.84 Å and 4 Pt at 2.87 Å [cuboctahedron]", "Pd": "1 B at 2.08 Å, 4 Pt (2 at 2.76 and 2 at 2.92 Å), 4 Pd (2 at 2.79 and 2 at 2.95 Å) and 4 Mg at 2.84 Å", "Pt": "1 B at 2.05 Å, 8 Pd (4 at 2.76 and 4 at 2.92 Å) and 4 Mg at 2.87 Å", "B": "2 Pt at 2.05 Å and 4 Pd at 2.08 Å [BPt₂Pd₄ octahedron]"}, "shortest_distances_of_other_pairs_Å": {"Pt–Pt": 3.88, "Mg–Mg": 3.99}, "lowest_mixture_of_other_formulas": [{"formula": "Mg2Pd6B", "space_group": "Fm-3m", "share_of_atoms": 0.5, "formation_energy_eV_per_atom": -0.598, "structure_is_from": "Alexandria"}, {"formula": "Mg2Pd2Pt4B", "space_group": "I4/mmm", "share_of_atoms": 0.5, "formation_energy_eV_per_atom": -0.69, "structure_is_from": "Alexandria"}], "energy_above_that_mixture_meV_per_atom": -7}, "structure": {"cell": {"a": 5.733, "c": 7.978}, "sites": [["Mg", "4d", 0, 0.5, 0.25], ["Pd", "8h", 0.257, 0.257, 0], ["Pt", "4e", 0, 0, 0.2569], ["B", "2a", 0, 0, 0]], "relaxed_in": "r²SCAN", "before_relaxation": {"source": "a calculated one from the Alexandria database", "space_group": "I4/mmm", "cell": {"a": 5.794, "c": 8.032}, "sites": [["Mg", "4d", 0, 0.5, 0.25], ["Pd", "8h", 0.2566, 0.2566, 0], ["Pt", "4e", 0, 0, 0.2569], ["B", "2a", 0, 0, 0]]}}, "notes_on_the_results": {"notes": ["The formation energy is relative to hcp Mg, fcc Pd (ferromagnetic in r²SCAN, unlike the real metal; the moments lower that metal by about 10 meV per Pd atom), fcc Pt and α-rhombohedral B.", "The relaxed crystal is itself among the listed phases, one from Alexandria.", "No lower state came from starting with parallel spins."]}, "run_times": {"relaxation_and_ground_state": ["The learned potential PET-MAD, first guess at the structure, which DFT may not use (9 atoms): 14 s on 4 vCPUs (AMD EPYC).", "Our DFT code, r²SCAN single point, 5 runs (9 atoms): from 6 s (6×6×6 k-mesh, light settings) to 16 s (6×6×6 k-mesh, spin-polarised, light settings) on 4 vCPUs (AMD EPYC), summing to 53 s.", "Our DFT code, r²SCAN relaxation (9 atoms, 7×7×7 k-mesh, 5 steps): 14 s on 4 vCPUs (AMD EPYC).", "Our DFT code, r²SCAN single point with band energies (9 atoms, 7×7×7 k-mesh, bands at 150 k-points): 18 s on 4 vCPUs (AMD EPYC).", "Our DFT code, r²SCAN single point with density of states (9 atoms, 5×5×5 k-mesh, 10×10×10 k-mesh for the density of states): 14 s on 4 vCPUs (AMD EPYC).", "Our DFT code, r²SCAN+SOC single point with density of states (9 atoms, 5×5×5 k-mesh, 10×10×10 k-mesh for the density of states): 14 s on 16 vCPUs (AMD EPYC).", "Together these used 11 vCPU-minutes."]}}